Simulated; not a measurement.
{"formula": "NbO2", "space_group": "I4_1/a", "property": "a calculation that gave no result", "of": "the electronic and static permittivities, Born charges and optical vibrations at Γ", "method": {"name": "the dielectric response, starting from the crystal as relaxed in r²SCANh", "program": "our DFT code", "in_general": "Perturbation theory gives the electronic permittivity and, except in most magnets, the Born charges. Where it can't take the ground state's functional, another stands in. Harmonic vibrations give the ions' part. Against measurements, r²SCAN's electronic permittivity was typically 5% off (HSE06's 2%), at worst 31% high or 66% low, and the top frequency 3%. Across 120 crystals, r²SCAN's static permittivity was typically 4% off below 20, and 21% above. Our DFT code gives the electrons' response and force constants. A repeat uses VASP. Our own scripts take slopes where runs give only forces or Berry phases, impose symmetry and sum rules, find the modes, and apply Gonze and Lee's formulas."}, "notes": ["Its times may leave out other runs that it had begun."], "structure": {"origin_choice": 2, "cell": {"a": 13.714, "c": 5.958}, "sites": [["Nb", "16f", 0.1141, 0.1247, 0.4735], ["Nb", "16f", 0.1252, 0.3849, 0.2203], ["O", "16f", 0.0127, 0.3743, -0.0077], ["O", "16f", 0.0255, 0.3755, 0.5018], ["O", "16f", 0.125, 0.0241, 0.7496], ["O", "16f", 0.1249, 0.0129, 0.2562]], "relaxed_in": "r²SCANh", "starting_structure": "a measured one from the Crystallography Open Database"}, "notes_on_the_results": {"notes": ["It was stopped before it finished."]}, "run_times": {"this_calculation": ["Our DFT code, r²SCANh DFPT Γ-point phonons with their ground state, unfinished (48 atoms, 3×3×3 k-mesh): 10 h on 32 vCPUs (AMD EPYC)."]}}